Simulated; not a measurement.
{"formula": "Cu2AlCrO4", "space_group": "P-3m1", "property": "electronic permittivity and Born charges", "method": {"name": "HSE06 perturbation theory, with the ions held, on the structure from r²SCAN+U (U = 1 eV on Cr), in its magnetic order and averaged over that order's domains", "program": "dft", "known_error": "In our tests of HSE06 on 15 magnetic insulators, beside four in which it gave no value or didn't finish, the electronic permittivity was typically 6% from the measured one, and no crystal's mean error was much over 10%, except in two compounds of Eu, whose values were 20 and 51% too high."}, "notes": ["The indices and the reflectance, at normal incidence, hold well below the gap and above the vibrations, and the polarisability is by Clausius and Mossotti's relation. A single permittivity is a mean over directions, and the single index and the reflectance follow from the mean electronic permittivity. The principal indices are listed lowest first, and the birefringence is their spread.", "Tensors have x along a and y in the plane of a and b, and a Born tensor is that of the atom at its site's listed position, with a row for each direction of the field. An element's sites are numbered in the structure's order.", "The structure's stability wasn't tested in HSE06.", "The remaining notes are on the crystal's structure and ground state.", "r²SCAN binds monovalent Cu in oxides too weakly against divalent Cu and the metal, by about 0.1 eV for each Cu atom in our test against measurement. So it makes Cu₂O unstable against CuO and Cu, though the real one is stable.", "In our tests on oxides, the gap in r²SCAN with a U missed measured ones by 0.5 eV on average, and was about as often too wide as too narrow.", "r²SCAN+U can choose the wrong magnetic order, or give one to a crystal that really has none."], "caution": "The crystal's structure or ground state is in some doubt; see the notes after the results.", "values": {"electronic_permittivity": 5.1, "refractive_index": 2.26, "principal_refractive_indices": [2.072, 2.346, 2.346], "birefringence": 0.275, "reflectance_below_the_gap": 0.149, "electronic_polarisability_Å3_per_formula_unit": 11.4, "electronic_permittivity_tensor": [[5.5, 0, 0], [0, 5.5, 0], [0, 0, 4.29]], "born_charges_e": [{"site": "Cu", "mean": 0.98, "tensor": [[0.71, 0, 0], [0, 0.71, 0], [0, 0, 1.51]]}, {"site": "Al", "mean": 3.16, "tensor": [[3.14, 0, 0], [0, 3.14, 0], [0, 0, 3.2]]}, {"site": "Cr", "mean": 2.96, "tensor": [[3.53, 0, 0], [0, 3.53, 0], [0, 0, 1.83]]}, {"site": "O1", "mean": -2.1, "tensor": [[-1.94, 0, 0], [0, -1.94, 0], [0, 0, -2.42]]}, {"site": "O2", "mean": -1.94, "tensor": [[-2.11, 0, 0], [0, -2.11, 0], [0, 0, -1.61]]}]}, "structure": {"cell": {"a": 2.9, "c": 11.388}, "sites": [["Cu", "2d", "1/3", "2/3", 0.2467], ["Al", "1a", 0, 0, 0], ["Cr", "1b", 0, 0, 0.5], ["O", "2d", "1/3", "2/3", 0.0833], ["O", "2d", "1/3", "2/3", 0.4082]], "relaxed_in": "r²SCAN+U (U = 1 eV on Cr)", "starting_structure": "a calculated one from the Open Quantum Materials Database"}, "ground_state": {"method": "r²SCAN+U", "program": "dft", "energy_above_hull_meV_per_atom": 9, "magnetic_order": "antiferromagnetic"}, "notes_on_the_results": {"notes": ["The remaining notes are on the crystal's structure and ground state.", "A non-collinear magnetic order, of which none was calculated, is likely to be lower.", "In its magnetic order, a distortion strains the crystal by up to 0.2% and shifts atoms by up to 0.02 Å, which is averaged out in the structure that is given."]}, "run_times": {"this_property": ["HSE06 single point (32 atoms, 12 k-points, spin-polarised): 48 s on 16 vCPUs (Intel Xeon).", "HSE06 DFPT permittivity and Born charges with their ground state (32 atoms, 12 k-points, further k-points of its own for the field's response, spin-polarised): 13 min on 32 vCPUs (Intel Xeon).", "Together these used 7.1 vCPU-hours."]}}